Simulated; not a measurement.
{"formula": "AgNiSnS4", "space_group": "Imma", "property": "electric field gradients and quadrupole couplings", "method": {"name": "r²SCAN", "program": "our DFT code", "known_error": "In our tests on 74 crystals, none a known magnet or with a U, 83 quadrupole couplings lay typically 10% from the measured ones, but small ones can be far off, and in four salts with nearly degenerate d orbitals Fe's Mössbauer splittings were mostly 1.6 to 3 times too large."}, "notes": ["The gradients are for atoms at rest. Vzz is the tensor's principal value of largest size. A coupling is the size of eQVzz/h, for the isotope's tabulated quadrupole moment Q (Stone, IAEA, INDC(NDS)-0833, 2021). A site's number counts its element's sites in the structure's order.", "Spin–orbit coupling is left out, which can move the gradients at and beside Sn. In our tests it moved some heavy elements' by next to nothing, and Bi's in Bi₂Se₃ by over half.", "The gradient at Ni is less sure than the known error says. In our repeats of gradients over 0.3 × 10²¹ V/m² that passed our other checks, our DFT code's and VASP's sizes differed by over a quarter at 17 of 48 sites of Ni and 12 of 44 of Ir, against 4% of all others.", "The gradients are those of the magnetic state, whose order, uneven filling of the orbitals or slight distortion can give a site a gradient or an asymmetry that the structure's symmetry forbids. Where it makes a site's atoms differ, the largest is given. An NQR line leaves out the hyperfine field of that order, which would split it.", "The remaining notes are on the crystal's structure and ground state.", "Without a U, r²SCAN can turn an insulating sulfide or selenide with moments into a metal, as r²SCAN did GaV₄S₈ in our tests, though most such metals had no gap in HSE06 either.", "r²SCAN can give a metal moments that are too large, or that the real one lacks, and can choose the wrong order."], "caution": "Some of these results are doubtful; see the notes after them.", "structure": {"cell": {"a": 7.213, "b": 7.527, "c": 10.208}, "sites": [["Ag", "4e", 0, 0.25, 0.6467], ["Ni", "4c", 0.25, 0.25, 0.25], ["Sn", "4a", 0, 0, 0], ["S", "8h", 0, 0.04, 0.246], ["S", "8i", 0.2435, 0.25, 0.0207]], "relaxed_in": "r²SCAN", "starting_structure": "a calculated one from the Alexandria database"}, "values": {"sites": {"Ag": {"Vzz_1e21_V_per_m2": 5.73, "asymmetry": 0.89}, "Ni": {"Vzz_1e21_V_per_m2": 0.94, "asymmetry": 0.12, "isotope": "61Ni", "quadrupole_coupling_size_MHz": 3.67, "highest_NQR_line_MHz": 1.84}, "Sn": {"Vzz_1e21_V_per_m2": -6.81, "asymmetry": 0.16}, "S1": {"Vzz_1e21_V_per_m2": -2.96, "asymmetry": 0.71, "Vzz_axis": "towards a neighbouring Ag", "isotope": "33S", "quadrupole_coupling_size_MHz": 4.97, "highest_NQR_line_MHz": 2.68}, "S2": {"Vzz_1e21_V_per_m2": -4.2, "asymmetry": 0.68, "Vzz_axis": "at 81° to its shortest bond (to Ni)", "isotope": "33S", "quadrupole_coupling_size_MHz": 7.05, "highest_NQR_line_MHz": 3.79}}}, "ground_state": {"method": "r²SCAN", "program": "our DFT code", "energy_above_hull_meV_per_atom": 47, "magnetic_order": "ferromagnetic"}, "notes_on_the_results": {"notes": ["By Löwdin's projections, S1's p orbital along the axis of Vzz holds 1.62 electrons, and the two across it 1.53 each on average; S2's p orbital along the axis of Vzz holds 1.62 electrons, and the two across it 1.52 each on average. These counts move charge from anions to cations, so they compare only between sites with like neighbours, and to about 0.03 electron. In our tests an imbalance of under 0.2 electron followed the gradient poorly.", "At Ag, Ni and Sn, a coarser mesh of k-points may change the gradient by up to a quarter, or by 0.04 × 10²¹ V/m² where it is small.", "Where the asymmetry is near 1, Vzz's sign and axis say little."]}, "run_times": {"this_property": ["Our DFT code, r²SCAN single point with electric field gradients, 2 runs (14 atoms, spin-polarised): 40 s (7×7×7 k-mesh) and 66 s (9×9×9 k-mesh) on 16 vCPUs (AMD EPYC).", "Our DFT code, r²SCAN single point (14 atoms, 384 k-points, spin-polarised): 48 s on 16 vCPUs (AMD EPYC).", "Together these used 41 vCPU-minutes."]}}